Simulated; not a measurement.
{"formula": "RuSb2", "space_group": "Pnnm", "property": "point defect", "of": {"defect": "Sb vacancy"}, "method": {"name": "r²SCAN supercell at one k-point, searched from several starting structures in PBEsol, corrected for its size, and set against HSE06's band edges", "program": "VASP 6.6.1, with our DFT code for the band edges and the permittivity, and pydefect 0.10.1 for the correction", "known_error": "This sort of defect wasn't checked systematically, but donors' levels deeper than 0.1 eV were 0.4 eV from measured ones on average, and anion vacancies' 0.6 eV; formation energies were 0.5 eV off for Schottky and Frenkel pairs, nearly all in halides, and a like calculation of neutral oxygen vacancies was 0.8 eV off."}, "notes": ["Charges from +3 to −1 were calculated, in a supercell of 48 atoms whose images lie 11.1 Å apart. There, at one mean-value k-point, away from Γ, VASP relaxed eleven defect structures with PBEsol, and then, with r²SCAN, the best at each charge that the defect held. A relaxation stops, often at its first step in the second functional, once it is predicted to gain under 4 meV more in the first or 8 meV in the second, and that gain is counted. One that runs out of steps may have up to 50 meV left. The size correction (after Kumagai and Oba) uses a static permittivity of 31 to 36 by axis."], "caution": "Some of these results are doubtful; see the notes after them.", "structure": {"cell": {"a": 5.979, "b": 6.714, "c": 3.214}, "sites": [["Ru", "2a", 0, 0, 0], ["Sb", "4g", 0.1825, 0.3588, 0]], "relaxed_in": "r²SCAN", "starting_structure": "a measured one from the Crystallography Open Database"}, "values": {"host_band_gap_eV": 0.49, "stable_charges": [0, -1], "further_charges_may_be_stable": true, "transition_levels": [{"charges": "0/-1", "above_valence_band_eV": null, "below_conduction_band_eV": null}], "formation_energy_with_fermi_level_at_valence_band_top_eV": {"0": null, "-1": 3.36}, "formation_energy_with_fermi_level_in_mid_gap_eV": 3.11, "growth_for_these_energies": {"favours_the_defect": "most", "chemical_potentials_from_elements_at_0_K_eV": {"Sb": -0.43}, "in_equilibrium_with": ["elemental Ru"]}, "opposite_growth": {"chemical_potentials_from_elements_at_0_K_eV": {"Sb": 0.0}, "in_equilibrium_with": ["elemental Sb"], "adds_to_formation_energy_eV": 0.43}}, "ground_state": {"method": "r²SCAN", "program": "our DFT code", "energy_above_hull_meV_per_atom": 0, "magnetic_order": "none"}, "notes_on_the_results": {"notes": ["Aligned by the mean electrostatic potential, HSE06's valence-band top lies 0.23 eV below r²SCAN's, and its conduction-band bottom 0.12 eV above r²SCAN's, whose gap is 0.14 eV with the supercell's settings. These values leave out spin–orbit coupling, which widens the ground state's gap by 0.03 eV. Unless it is said below, a deep level stays put while those edges move, so its depth changes by that edge's shift.", "The level (0/−1) isn't settled: at a charge of 0, its hole might trap itself in so polar a crystal, and no distortion that would trap it was calculated. It isn't known whether the defect can turn positive.", "At a charge of −1, its 3 nearest Ru (at first 2.66 Å away) move about 0.1 Å outwards, and its 3 nearest Sb (at first 2.89 to 3.21 Å away) move by up to 0.3 Å outwards and 0.2 Å inwards.", "These further numbers aren't settled. A state at a charge of 0 isn't counted, since a carrier might trap itself more deeply. If it is counted, then by r²SCAN's own states, at +3, +2, +1, 0 and −1, (0/−1) lies 0.17 eV below the conduction-band bottom. The formation energy in mid-gap is then 3.03 eV, under the conditions of growth that favour the defect most.", "The charge +1 would be stable if its energy weren't taken to move with the valence-band top from r²SCAN to HSE06. In our runs HSE06 gave about two thirds of such defects a positive charge, so any level near that band may be wrong, and +1 may be stable.", "These numbers aren't settled, and are only for information. With the Fermi level at the valence-band top, the formation energy came out at 3.35 eV or less at a charge of 0. A bound isn't a run's energy, but that of the next charge with a weakly bound carrier added.", "With the Fermi level at the valence-band top, the formation energy is 4.14 eV at a charge of +3, 3.71 eV at +2 and 3.40 eV at +1. By these runs those charges are never stable, and in a larger cell the defect may not keep them.", "The remaining notes are on the crystal's structure and ground state.", "In r²SCAN, a gap as narrow as this crystal's is often half the real one, or less."]}, "run_times": {"this_property": ["Our DFT code, r²SCAN single point (6 atoms, 72 k-points): 6 s on 4 vCPUs (AMD EPYC).", "Our DFT code, HSE06 single point with band energies, 3 runs (6 atoms, 108 k-points): from 66 s (bands at 7 k-points) to 93 s (bands at 9 k-points) on 16 vCPUs (AMD EPYC), summing to 4.0 min.", "Our DFT code, r²SCAN single point with band energies (6 atoms, 225 k-points, bands at 4 k-points): 10 s on 4 vCPUs (AMD EPYC).", "Our DFT code, r²SCAN DFPT Γ-point phonons, permittivity and Born charges with their ground state (6 atoms, 300 k-points, further k-points of its own for the field's response): 67 s on 16 vCPUs (AMD EPYC).", "pydefect, finite-size charge corrections, 14 runs: 1 to 2 s each on 4 vCPUs, summing to 27 s.", "Its runs, timed or not, include those on the perfect crystal, and any on an element, but not those behind its hull of competing phases."]}}